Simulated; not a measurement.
{"formula": "FeScIrO6", "space_group": "P-31c", "property": "band gap and magnetic moments under pressure", "method": {"name": "r²SCAN+U (U = 2.5 eV on Fe), from cells of slightly less and more volume with the shape and atoms relaxed, at 0 K", "program": "dft", "known_error": "In our tests of r²SCAN on nine mostly stiff crystals without moments, the gap's dE/d ln V was on average 1.0 eV from the measured one and its dE/dP 7 meV per GPa, though a soft crystal's error per GPa can be many times that, and those tests say nothing of a magnet's slopes."}, "notes": ["The slopes leave out spin–orbit coupling, which can change them.", "The remaining notes are on the crystal's structure and ground state.", "The magnetic orders were compared without spin–orbit coupling, which is strong on Ir, and can change which is lowest.", "r²SCAN+U can choose the wrong magnetic order, or give one to a crystal that really has none."], "caution": "The crystal's structure or ground state is in some doubt; see the notes after the results.", "values": {"gap_slope_with_pressure_meV_per_GPa": -8.3, "gap_slope_with_log_volume_eV": 1.45, "least_direct_gap_slope_with_log_volume_eV": 1.27, "log_moment_slope_with_log_volume": 0.28, "hydrostatic_bulk_modulus_GPa": 176}, "structure": {"cell": {"a": 5.09, "c": 8.705}, "sites": [["Fe", "2b", 0, 0, 0], ["Sc", "2c", "1/3", "2/3", 0.25], ["Ir", "2d", "2/3", "1/3", 0.25], ["O", "12i", 0.0224, 0.3476, 0.6263]], "relaxed_in": "r²SCAN+U (U = 2.5 eV on Fe)", "starting_structure": "a calculated one from the Alexandria database"}, "ground_state": {"method": "r²SCAN+U", "program": "dft", "energy_above_hull_meV_per_atom": 99, "band_gap_eV": 0.11, "band_gap_with_spin_orbit_eV": 0.09, "magnetic_order": "ferrimagnetic"}, "notes_on_the_results": {"notes": ["With 1% less and more volume (steps of 0.01 in ln V), and the shape and atoms relaxed, in the same magnetic order, the pressure changes by +1.79 and −1.72 GPa, which is a bulk modulus of 176 GPa. Each 1% of volume changes a by 0.24% and c by 0.52%.", "The r²SCAN+U gap changes by −15 meV when squeezed and by +14 meV when stretched, so dE/d ln V is 1.45 eV and dE/dP is −8.3 meV per GPa.", "The least direct gap changes by −15 meV when squeezed and by +11 meV when stretched, so its dE/d ln V is 1.27 eV and its dE/dP is −7.2 meV per GPa.", "The integral of the spin density's size, which is 0.75 μB per atom, changes by −0.29% when squeezed and by +0.27% when stretched, so d ln m/d ln V is 0.28. The net moment doesn't change.", "The remaining notes are on the crystal's structure and ground state.", "The crystal has moments on Ir, which has no U, and in our tests on such compounds so narrow a gap in r²SCAN+U was typically a seventh of HSE06's."]}, "run_times": {"this_property": ["r²SCAN+U relaxation in a fixed cell, 5 runs (18 atoms, 320 k-points, spin-polarised): from 15 s (1 step) to 34 s (4 steps) on 16 vCPUs (AMD EPYC), summing to 1.9 min.", "r²SCAN+U single point with band energies, 3 runs (18 atoms, 320 k-points, spin-polarised): from 17 s to 25 s (both of those: bands at 74 k-points) on 16 vCPUs (AMD EPYC), summing to 60 s.", "Together these used 47 vCPU-minutes."]}}